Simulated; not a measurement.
{"formula": "Ni3Pt", "space_group": "Imm2", "property": "magnetocrystalline anisotropy and orbital moments", "method": {"name": "r²SCAN with spin–orbit coupling, in the projected form, by second variation, summed by tetrahedra, without the spins' canting", "program": "dft", "known_error": "On 20 ferromagnetic metals in our tests, given their measured structures and orders, it had the measured easy direction for 16 and the anisotropy constant within a factor of two for 10, but another order can reverse its sign. r²SCAN has no unique form for spins that can tilt. On 60 random magnets with small cells, in the DFT code but with smearing, older PAW data and coarser k-meshes, the spin–orbit part in its multicollinear form, which we trust less, differed from the projected form's by a median of 21%, and had the other sign for 6."}, "notes": ["The anisotropy field is 2K/M, the magnetic hardness is √(K/μ₀M²), and the bound on the energy product is for a coercivity as large as that field.", "With so heavy an element, second variation can be a third off a self-consistent result.", "The anisotropy is for 0 K, and includes the dipolar energy. We haven't tested the orbital moments against measurements.", "An element's sites are numbered as they come in the structure.", "The remaining notes are on the crystal's structure and ground state.", "r²SCAN can give a metal moments that are too large, or that the real one lacks, and can choose the wrong order."], "values": {"anisotropy_constant_MJ_per_m3": 3.98, "anisotropy_energy_meV_per_magnetic_atom": 0.4, "easy_axis": "c", "hard_axis": "a", "direction_is_clear_of_the_k_point_error": true, "anisotropy_field_T": 15, "magnetic_hardness_parameter": 3.43, "bound_on_the_energy_product_kJ_per_m3": 85, "spin_magnetisation_T": 0.65, "orbital_moments_μB": {"spins along c": {"Ni1": 0.052, "Ni2": 0.039, "Pt": 0.087}, "spins along b": {"Ni1": 0.025, "Ni2": 0.053, "Pt": 0.082}}}, "measured": ["Measured on Ni0.75Pt0.25 (alloy): saturation moment per atom 0.44 μB."], "structure": {"cell": {"a": 2.629, "b": 8.329, "c": 4.389}, "sites": [["Ni", "2a", 0, 0, 0], ["Ni", "4d", 0, 0.2542, 0.341], ["Pt", "2b", 0, 0.5, 0.9959]], "relaxed_in": "r²SCAN", "starting_structure": "a calculated one from the Alexandria database"}, "ground_state": {"method": "r²SCAN", "program": "dft", "energy_above_hull_meV_per_atom": 74, "magnetic_order": "ferromagnetic"}, "notes_on_the_results": {"notes": ["Spin–orbit coupling is added to the collinear state by second variation. In r²SCAN the spin moments within atomic spheres are Ni1 0.81, Ni2 0.89, Pt 0.33 μB. The magnetic atoms are taken to be those of Ni1 and Ni2.", "The easiest direction is c. Spins along b cost 0.398 meV per magnetic atom more, and along a, the hardest, 0.950. The barrier between the first two is K = 3.98 MJ/m³, to within about 0.24 from the k-points and how they are summed.", "In meV per magnetic atom, the energy along b less that along c is made of +0.372 from spin–orbit coupling in second variation with smearing, +0.026 from removing the smearing and +0.000 from the dipolar fields between the atoms (without a sample's shape). Half the change in each element's spin–orbit energy is Ni +0.047, Pt +0.296. That splits what two elements cause together equally between them, and would add up to the first part if second order were exact.", "Orbital moments are means over a site's atoms, projected on orthogonalised (Löwdin) atomic orbitals, in second variation, and positive where parallel to the atom's spin.", "The dipolar part is summed over the spin density of the run without spin–orbit coupling. It leaves out each atom's field on itself, taking an atom to be all the points that lie nearest to it.", "In its projected form, r²SCAN sees the spin density only along the direction that is being tested, so a tilt of the spins away from that direction has no exchange field. Symmetry lets the spins cant when they lie along some of these directions. The projected form leaves out the energy of that canting, which can exceed the whole anisotropy, and reverse its sign.", "By the DFT code's own check, the state without spin–orbit coupling may be unstable. No lower one was sought, and it could have another anisotropy.", "The finest k-mesh has 27,648 points. The directions' energies are summed on it by tetrahedra, which have no smearing but converge more slowly with the k-mesh. The density, the spin and orbital moments and the elements' shares have a Gaussian smearing of 0.1 eV. The PAW data and the cutoff, of 627 eV, are the defaults of the DFT code.", "The remaining notes are on the crystal's structure and ground state.", "The crystal lies 74 meV per atom above another structure of this formula, one from the Materials Project in space group Pm-3m."]}, "run_times": {"this_property": ["r²SCAN single point (4 atoms, 1,024 k-points, spin-polarised): 67 s on 4 vCPUs (Intel Xeon).", "NumPy and SciPy, dipolar sum over the spin density: 2 s on 4 vCPUs (Intel Xeon).", "r²SCAN single point with force-theorem magnetic anisotropy, continued from the converged state, 2 runs (4 atoms, 1,024 k-points, spin-polarised): 5.5 min (8,192-point k-mesh for the non-self-consistent bands) and 14 min (27,648-point k-mesh for the non-self-consistent bands) on 4 vCPUs (Intel Xeon).", "Together these used 83 vCPU-minutes."]}}